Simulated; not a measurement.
{"formula": "CaNi12P6", "space_group": "R-3m", "property": "Bader charges", "method": {"name": "r²SCAN, with Bader's analysis of the density", "program": "our DFT code", "known_error": "In our tests on over 100 crystals, our DFT code's and VASP's mean charges of an element differed by 0.01 e in the median, and by about 0.3 e at most, in perchlorates, where our DFT code's match a calculation with all the electrons."}, "notes": ["A Bader charge is not an oxidation state: in a salt it's usually smaller, and in an alloy it also counts how the atoms share the space.", "Our own script averages the atoms' charges, and gives any maximum of the density on a bond between two like atoms of a non-metal or metalloid to those atoms.", "Electrons between the atoms, as in an electride, count as an atom's unless the density has a maximum there."], "values": {"mean_charges_e": {"Ca": 1.48, "Ni": 0.12, "P": -0.48}, "mean_basin_volumes_Å3": {"Ca": 14.8, "Ni": 11.5, "P": 14.3}}, "structure": {"cell": {"a": 10.117, "c": 8.068}, "sites": [["Ca", "3a", 0, 0, 0], ["Ni", "18g", 0.3699, 0, 0.5], ["Ni", "18h", 0.094, 0.906, 0.3677], ["P", "18h", 0.1441, 0.8559, 0.6219]], "relaxed_in": "r²SCAN", "starting_structure": "a calculated one from the Alexandria database"}, "ground_state": {"method": "r²SCAN", "program": "our DFT code", "energy_above_hull_meV_per_atom": 98, "magnetic_order": "none"}, "run_times": {"this_property": ["Our DFT code, r²SCAN single point with Bader charges (19 atoms, 448 k-points): 48 s on 16 vCPUs (Intel Xeon)."]}}